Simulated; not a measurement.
{"property": "hyperfine couplings of a paramagnetic defect, as ESR and ENDOR would see them", "host": "4H-SiC", "formula": "SiC", "defect": "N on a site of C next to an interstitial O", "symbol": "N_C–O_i", "charge": 0, "spin_S": "1/2", "lies_on": "the quasi-cubic site of C", "method": "Every coupling is calculated by DFT, and not measured, in the plane-wave PAW program VASP 6.6.1 (a patched build), with the tensors as in Szász, Hornos, Marsman and Gali (Phys. Rev. B 88, 075202). Each is under its method's name: the screened hybrid HSE06; DD-PBE0, an unscreened hybrid with a share of 1/ε∞ = 0.151 of exact exchange (with ε∞ from r²SCAN in our DFT code); the meta-GGA r²SCAN; or the GGA PBEsol. With less exact exchange a trapped carrier tends to spread further. The cell has 160 sites, on r²SCAN's lattice from our DFT code, with the Γ point alone, a cutoff of 400 eV and the PAW files C, N, O and Si_GW. The starting structure and the spin came from an earlier search over sites, shapes and spins, in r²SCAN and HSE06 in our DFT code. HSE06 relaxed it at that spin, aiming at forces under 0.05 eV/Å. Each method was then made self-consistent at that one structure and spin, from HSE06's orbitals. To show the one k-point's error, which is probably smaller in the hybrids, PBEsol was also run on a 2×2×2 Monkhorst–Pack mesh. The contact term includes VASP's perturbative term for the core's polarisation at C, N and O, which VASP finds with a GGA's potential in every method. It leaves out the frozen core's polarisation at Si. The calculation is scalar-relativistic, with no spin–orbit coupling, and so has no g shift and no orbital term. It has no vibrations either. Nuclear spins, moments and abundances are from EasySpin's table, after Stone (IAEA INDC(NDS)-0658 and 0650).", "lab_check": "For nuclei other than transition-metal guests' own, the method passed its check against 73 measured couplings of 45 centres: HSE06's median error in a coupling's size was 7%, with 65 within 30%. DD-PBE0's was 7%, r²SCAN's 10% and PBEsol's 19%. HSE06's median error in 16 measured quadrupole couplings' sizes was 8%, and 58 of 71 centres had the point group of their source's model. Signs weren't checked, and many of the measured values were read from abstracts or from others' tables. Another 8 measured centres have no finished calculation.", "known_error": "In tests in HSE06 on a few centres, the largest coupling of the atom with the most spin changed by up to 7% in a cell twice as large (5 centres, in SiC, AlN, Si₃N₄ and HfO₂), by up to 3% with a higher cutoff and finer grids (9 centres), and by under 1% when relaxed further (10). In the first two of those tests, weaker couplings changed by up to 11% and 6%. All of those were at the Γ point. For five more centres in smaller cells of InGaZnO₄, In₂O₃ and ZnO, three of them at a mean-value point, the higher cutoff and finer grids changed none by over 4%. In narrower gaps the spin reaches further, and the errors are larger: for Se⁺ in Si, in PBEsol, 512 sites on a mesh changed the nearest Si's coupling by about 20%, and a weaker one by over a factor of two. Each PAW file was tested on a few small radicals or free ions, against all-electron X2C in PySCF in the same functional, with the coupling's operator by our own code. Each isotope below has VASP's error in a for the worst test with s-like spin, and for the worst with pure p or d spin, whose a comes from polarisation alone, where there was such a test. Those errors are percentages of the all-electron HSE06 value, and a positive one lies on the side away from zero. With p or d spin, much of r²SCAN's and PBEsol's difference from HSE06 in a is this error in the core's treatment, so b and the atoms' spins compare the functionals more fairly. The field gradients weren't tested in that way. Quadrupole couplings of B, Zn, Ga, Ge and In may be somewhat off. Searching 61 defects again, with three times the random moves, found a lower state at 7 of their 183 stable charges (4%).", "definitions": "Couplings are for H = S·A·I, with the state's whole spin S, and include the sign of the isotope's magnetic moment. The isotropic part a is the contact term. The axial part b is half of the dipolar principal value of largest size, so an axial tensor has a + 2b along its axis and a − b across it. At g = 2, 28.0 MHz splits a line by 1 mT. Vzz is the electric field gradient's principal value of largest size, and η is |Vxx − Vyy|/|Vzz|. In the methods other than HSE06, b and Vzz are from the principal values whose axes lie nearest to HSE06's. An atom's spin is the net spin, in electrons, of all the space that is nearer to it than to any other atom, so a vacancy's is shared among its neighbours. The parts by angular momentum are those within its PAW sphere, which misses much of a diffuse orbital and can take in some of a neighbour's. Places are in Å from the defect's middle. They and the axes are in the Cartesian frame of the primitive cell below. A small v is a vacancy.", "notes": ["In the search this charge was never the lowest, at any Fermi level in the gap, so it would be seen only out of equilibrium, as after light or irradiation."], "structure_in_HSE06": {"in_words": "One O lies between the sites, with 1 C at 1.41 Å and 2 Si at 1.62 to 2.07 Å. One N lies on a 4-fold site of C, with 4 Si at 1.81 to 1.95 Å and 1 O at 2.26 Å. Those two atoms are 2.26 Å apart. Of the host's other atoms, these have drawn apart: Si–C from 1.90 to 2.80 Å.", "atoms_as_element_x_y_z_spin": ["O -0.59 0.35 0.90 0.01", "N 0.59 -0.35 -0.90 0.06", "C -1.11 0.64 2.18 0.00", "Si -1.07 0.62 -0.63 0.28", "Si 0.46 -0.27 -2.70 0.06", "Si 0.48 -2.03 -0.09 0.02", "Si 1.99 0.60 -0.09 0.02", "Si 0.47 -0.27 2.56 0.00"]}, "spin_on_all_atoms_by_element": {"HSE06": {"C": 0.26, "N": 0.06, "O": 0.01, "Si": 0.67}, "DD-PBE0": {"C": 0.27, "N": 0.06, "O": 0.01, "Si": 0.67}, "r²SCAN": {"C": 0.27, "N": 0.06, "O": 0.01, "Si": 0.67}, "PBEsol": {"C": 0.28, "N": 0.05, "O": 0.01, "Si": 0.66}, "PBEsol on the mesh": {"C": 0.29, "N": 0.05, "O": 0.01, "Si": 0.65}}, "isotopes": {"¹⁴N": {"I": "1", "γ/2π_MHz/T": 3.078, "Q_barn": 0.02044, "natural_abundance_percent": 99.632, "tests_on_radicals": {"with s-like spin": {"all_electron_a_in_HSE06_MHz": 127, "VASP's_error_percent": {"HSE06": 2, "r²SCAN": 13, "PBEsol": 5}}, "with pure p spin": {"all_electron_a_in_HSE06_MHz": 26.2, "VASP's_error_percent": {"HSE06": 6, "r²SCAN": 67, "PBEsol": 22}}, "VASP's_error_in_b_in_HSE06_percent": 3}}, "¹⁷O": {"I": "5/2", "γ/2π_MHz/T": -5.774, "Q_barn": -0.0256, "natural_abundance_percent": 0.038, "tests_on_radicals": {"with s-like spin": {"all_electron_a_in_HSE06_MHz": -275, "VASP's_error_percent": {"HSE06": 3, "r²SCAN": 15, "PBEsol": 6}}, "with pure p spin": {"all_electron_a_in_HSE06_MHz": -58.8, "VASP's_error_percent": {"HSE06": 5, "r²SCAN": 69, "PBEsol": 19}}, "VASP's_error_in_b_in_HSE06_percent": 2}}, "²⁹Si": {"I": "1/2", "γ/2π_MHz/T": -8.465, "natural_abundance_percent": 4.6832, "tests_on_radicals": {"with s-like spin": {"all_electron_a_in_HSE06_MHz": -416, "VASP's_error_percent": {"HSE06": 1, "r²SCAN": -5, "PBEsol": 2}}, "with pure p spin": {"all_electron_a_in_HSE06_MHz": -145, "VASP's_error_percent": {"HSE06": 3, "r²SCAN": -15, "PBEsol": 8}}, "VASP's_error_in_b_in_HSE06_percent": -1}}, "¹³C": {"I": "1/2", "γ/2π_MHz/T": 10.708, "natural_abundance_percent": 1.07, "tests_on_radicals": {"with s-like spin": {"all_electron_a_in_HSE06_MHz": 288, "VASP's_error_percent": {"HSE06": 1, "r²SCAN": 9, "PBEsol": 5}}, "with pure p spin": {"all_electron_a_in_HSE06_MHz": 83.2, "VASP's_error_percent": {"HSE06": 5, "r²SCAN": 40, "PBEsol": 19}}, "VASP's_error_in_b_in_HSE06_percent": 3}}}, "about_the_shells": "No symmetry was imposed on the runs. The approximate point group has those of the crystal's operations that keep the nearby atoms within 0.07 Å (0.2 Å in a flexible network, if its bonds match), and the main spins and their couplings within 15%, in HSE06 or on a mesh if one was run. Spins and tensors are averaged over it, since the supercell and its k-point often have less symmetry than the defect. Where they split like nuclei by more than that, the group found is too low. A shell is the nuclei of one element that lie about as far from the defect's middle and whose principal values match within about 5% of the largest, by symmetry or by chance. Its values are their mean, and its place, neighbours and axis are those of one of them. Only the defect's own atoms, those with the most spin and the most strongly coupled are given, and none that lies nearly as close to the defect's image in the next cell. The values are for one frozen structure, whose spin can be gathered on fewer atoms than ESR finds. A real centre that hops or tunnels between like distortions shows their average, and one on another of the host's sites may differ.", "approximate_point_group": "Cs", "shells": [{"nucleus": "¹⁴N", "count": 1, "role": "the defect's own", "place_Å": "0.59 -0.35 -0.90", "from_the_nearest_atom_with_the_most_spin_Å": 1.95, "neighbours": "4 Si at 1.81 to 1.95 Å", "spin_on_each_atom": {"HSE06": 0.06, "DD-PBE0": 0.058, "r²SCAN": 0.06, "PBEsol": 0.053, "PBEsol on the mesh": 0.053}, "spin_in_its_sphere_in_HSE06": {"s": 0.016, "p": 0.021}, "isotropic_a_MHz": {"HSE06": 53.0, "DD-PBE0": 52.4, "r²SCAN": 53.4, "PBEsol": 50.1, "PBEsol on the mesh": 43.0}, "core's_part_of_a_in_HSE06_MHz": -0.48, "axial_b_MHz": {"HSE06": 1.63, "DD-PBE0": 1.53, "r²SCAN": 1.67, "PBEsol": 1.27, "PBEsol on the mesh": 1.48}, "principal_values_in_HSE06_MHz": [56.2, 51.4, 51.3], "axis_of_b_in_HSE06": "0.86 -0.50 0.07", "quadrupole_coupling_eQVzz/h_MHz": {"HSE06": -1.61, "DD-PBE0": -1.58, "r²SCAN": -1.63, "PBEsol": -1.49, "PBEsol on the mesh": -1.49}, "η_in_HSE06": 0.49}, {"nucleus": "¹⁷O", "count": 1, "role": "the defect's own", "place_Å": "-0.59 0.35 0.90", "from_the_nearest_atom_with_the_most_spin_Å": 1.62, "neighbours": "1 C at 1.41 Å and 2 Si at 1.62 to 2.07 Å", "spin_on_each_atom": {"HSE06": 0.006, "DD-PBE0": 0.006, "r²SCAN": 0.005, "PBEsol": 0.006, "PBEsol on the mesh": 0.007}, "spin_in_its_sphere_in_HSE06": {"s": 0.002}, "isotropic_a_MHz": {"HSE06": -15.9, "DD-PBE0": -16.0, "r²SCAN": -14.8, "PBEsol": -16.4, "PBEsol on the mesh": -17.6}, "core's_part_of_a_in_HSE06_MHz": -0.31, "axial_b_MHz": {"HSE06": -0.23, "DD-PBE0": -0.2, "r²SCAN": -0.29, "PBEsol": -0.15, "PBEsol on the mesh": -0.35}, "principal_values_in_HSE06_MHz": [-16.3, -15.9, -15.4], "quadrupole_coupling_eQVzz/h_MHz": {"HSE06": -8.82, "DD-PBE0": -8.73, "r²SCAN": -8.76, "PBEsol": -8.34, "PBEsol on the mesh": -8.38}, "η_in_HSE06": 0.38}, {"nucleus": "²⁹Si", "count": 1, "role": "the one with the most spin in HSE06", "place_Å": "-1.07 0.62 -0.63", "neighbours": "1 O at 1.62 Å, 2 C at 1.85 Å and 1 N at 1.95 Å", "spin_on_each_atom": {"HSE06": 0.282, "DD-PBE0": 0.27, "r²SCAN": 0.283, "PBEsol": 0.235, "PBEsol on the mesh": 0.234}, "spin_in_its_sphere_in_HSE06": {"s": 0.031, "p": 0.084, "d": 0.023}, "isotropic_a_MHz": {"HSE06": -274, "DD-PBE0": -263, "r²SCAN": -276, "PBEsol": -242, "PBEsol on the mesh": -222}, "axial_b_MHz": {"HSE06": -30.6, "DD-PBE0": -29.3, "r²SCAN": -30.8, "PBEsol": -25.4, "PBEsol on the mesh": -25.1}, "principal_values_in_HSE06_MHz": [-335, -244, -243], "axis_of_b_in_HSE06": "-0.23 0.14 0.96"}, {"nucleus": "¹³C", "count": 2, "place_Å": "-2.68 -0.28 -0.78", "from_the_nearest_atom_with_the_most_spin_Å": 1.85, "neighbours": "4 Si at 1.85 to 1.88 Å", "spin_on_each_atom": {"HSE06": 0.04, "DD-PBE0": 0.039, "r²SCAN": 0.039, "PBEsol": 0.037, "PBEsol on the mesh": 0.038}, "spin_in_its_sphere_in_HSE06": {"s": 0.004, "p": 0.009}, "isotropic_a_MHz": {"HSE06": 30.0, "DD-PBE0": 27.7, "r²SCAN": 33.4, "PBEsol": 21.2, "PBEsol on the mesh": 25.4}, "core's_part_of_a_in_HSE06_MHz": -1.14, "axial_b_MHz": {"HSE06": 2.6, "DD-PBE0": 2.53, "r²SCAN": 2.63, "PBEsol": 2.32, "PBEsol on the mesh": 2.48}, "principal_values_in_HSE06_MHz": [35.2, 27.6, 27.2], "axis_of_b_in_HSE06": "0.82 0.40 -0.42"}, {"nucleus": "²⁹Si", "count": 2, "place_Å": "-2.63 -0.26 -2.66", "from_the_nearest_atom_with_the_most_spin_Å": 2.71, "neighbours": "4 C at 1.88 to 1.89 Å", "spin_on_each_atom": {"HSE06": 0.045, "DD-PBE0": 0.043, "r²SCAN": 0.042, "PBEsol": 0.039, "PBEsol on the mesh": 0.04}, "spin_in_its_sphere_in_HSE06": {"s": 0.003, "p": 0.001, "d": 0.009}, "isotropic_a_MHz": {"HSE06": -22.2, "DD-PBE0": -21.7, "r²SCAN": -21.3, "PBEsol": -21.2, "PBEsol on the mesh": -22.6}, "axial_b_MHz": {"HSE06": -0.81, "DD-PBE0": -0.84, "r²SCAN": -0.68, "PBEsol": -0.9, "PBEsol on the mesh": -0.97}, "principal_values_in_HSE06_MHz": [-23.9, -21.7, -21.2], "axis_of_b_in_HSE06": "0.67 0.74 0.04"}, {"nucleus": "¹³C", "count": 1, "place_Å": "-4.17 2.40 -0.72", "from_the_nearest_atom_with_the_most_spin_Å": 3.57, "neighbours": "4 Si at 1.88 to 1.90 Å", "spin_on_each_atom": {"HSE06": 0.004, "DD-PBE0": 0.004, "r²SCAN": 0.004, "PBEsol": 0.005, "PBEsol on the mesh": 0.006}, "spin_in_its_sphere_in_HSE06": {"s": 0.003}, "isotropic_a_MHz": {"HSE06": 20.6, "DD-PBE0": 21.9, "r²SCAN": 20.3, "PBEsol": 26.0, "PBEsol on the mesh": 25.0}, "core's_part_of_a_in_HSE06_MHz": 0.62, "axial_b_MHz": {"HSE06": 0.16, "DD-PBE0": 0.14, "r²SCAN": 0.16, "PBEsol": 0.11, "PBEsol on the mesh": 0.27}, "principal_values_in_HSE06_MHz": [20.9, 20.4, 20.4], "axis_of_b_in_HSE06": "0.86 -0.50 -0.10"}, {"nucleus": "¹³C", "count": 2, "place_Å": "-1.07 -2.89 -0.72", "from_the_nearest_atom_with_the_most_spin_Å": 3.51, "neighbours": "4 Si at 1.88 to 1.91 Å", "spin_on_each_atom": {"HSE06": 0.004, "DD-PBE0": 0.004, "r²SCAN": 0.004, "PBEsol": 0.005, "PBEsol on the mesh": 0.005}, "spin_in_its_sphere_in_HSE06": {"s": 0.003}, "isotropic_a_MHz": {"HSE06": 18.1, "DD-PBE0": 19.2, "r²SCAN": 18.0, "PBEsol": 22.4, "PBEsol on the mesh": 25.3}, "core's_part_of_a_in_HSE06_MHz": 0.56, "axial_b_MHz": {"HSE06": 0.26, "DD-PBE0": 0.25, "r²SCAN": 0.24, "PBEsol": 0.22, "PBEsol on the mesh": 0.25}, "principal_values_in_HSE06_MHz": [18.6, 18.0, 17.7], "axis_of_b_in_HSE06": "0.05 0.98 -0.17"}, {"nucleus": "²⁹Si", "count": 1, "caution": "Some of these results are doubtful; see the notes after them.", "place_Å": "0.46 -0.27 -2.70", "from_the_nearest_atom_with_the_most_spin_Å": 2.73, "neighbours": "1 N at 1.81 Å and 3 C at 1.87 Å", "spin_on_each_atom": {"HSE06": 0.061, "DD-PBE0": 0.059, "r²SCAN": 0.059, "PBEsol": 0.054, "PBEsol on the mesh": 0.054}, "spin_in_its_sphere_in_HSE06": {"s": 0.001, "p": 0.007, "d": 0.011}, "isotropic_a_MHz": {"HSE06": -9.43, "DD-PBE0": -10.0, "r²SCAN": -8.29, "PBEsol": -13.2, "PBEsol on the mesh": -5.95}, "axial_b_MHz": {"HSE06": -3.02, "DD-PBE0": -3.07, "r²SCAN": -2.89, "PBEsol": -3.01, "PBEsol on the mesh": -3.0}, "principal_values_in_HSE06_MHz": [-15.5, -6.77, -6.06], "axis_of_b_in_HSE06": "-0.51 0.30 0.80", "notes_on_the_results": {"caution": ["Between the one k-point and the mesh, PBEsol differs by over a third in this shell's largest hyperfine coupling, so every method is rough there."]}}], "agreement_between_methods": {"about": "Each is against HSE06. The overlap is 1 − Σ|s − s′|/Σ(|s| + |s′|) over all atoms, and is 1 where their spins are the same. The counts and the mean are over the shells above that have a principal value of 5 MHz or more in HSE06, and the mean is of the changes' sizes, in the principal value whose axis lies nearest to that of HSE06's largest.", "DD-PBE0": {"overlap_of_the_atoms'_spins": 0.98, "shells_with_the_same_sign_of_a": "8 of 8", "same_strongest_shell": true, "mean_change_in_the_largest_principal_value_percent": 4}, "r²SCAN": {"overlap_of_the_atoms'_spins": 0.99, "shells_with_the_same_sign_of_a": "8 of 8", "same_strongest_shell": true, "mean_change_in_the_largest_principal_value_percent": 4}, "PBEsol": {"overlap_of_the_atoms'_spins": 0.92, "shells_with_the_same_sign_of_a": "8 of 8", "same_strongest_shell": true, "mean_change_in_the_largest_principal_value_percent": 15}}, "host_crystal": {"space_group": "P6_3mc", "primitive_cell_Å": ["3.0779 0.0000 0.0000", "-1.5390 2.6655 0.0000", "0.0000 0.0000 10.0772"], "supercell_matrix": [[0, 4, 0], [2, -1, -1], [-5, -2, 0]], "nearest_image_Å": 12.3}, "run_times": ["a rough start in PBEsol or PBEsol+U, an HSE06 relaxation, and the couplings in HSE06 and then in the three other methods, and in PBEsol on a mesh, in VASP (161 atoms): 3,719 s on 16 vCPUs (Intel Xeon)."]}